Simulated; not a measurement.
{"formula": "LiSi2N3", "space_group": "Cmc2_1", "property": "point defect", "of": {"defect": "Li vacancy"}, "method": {"name": "HSE06 supercell at one k-point, with the atoms held where r²SCAN left them after a search in PBEsol, and corrected for its size", "program": "VASP 6.6.1, with our DFT code for the band gap and the permittivities, and pydefect 0.10.1 for the correction", "known_error": "This sort of defect wasn't checked systematically, but donors' levels deeper than 0.1 eV were 0.3 eV from measured ones on average, and anion vacancies' 0.5 eV; it binds localised holes less deeply than our study in r²SCAN, by up to 2 eV in the widest gaps."}, "notes": ["Charges from +1 to −1 were calculated, in a supercell of 96 atoms whose images lie 10.6 Å apart. There, at one mean-value k-point, away from Γ, VASP relaxed six defect structures with PBEsol, and then, with r²SCAN, the best at each charge that the defect held. A relaxation stops, often at its first step in the second functional, once it is predicted to gain under 4 meV more in the first or 8 meV in the second, and that gain is counted. One that runs out of steps may have up to 50 meV left. The size correction (after Kumagai and Oba) uses a static permittivity of 7.7 to 9.5 by axis.", "The remaining notes are on the crystal's structure and ground state.", "The gap in r²SCAN is typically 20 to 30% too narrow, by our tests."], "caution": "Some of these results are doubtful; see the notes after them.", "structure": {"cell": {"a": 9.206, "b": 5.286, "c": 4.778}, "sites": [["Li", "4a", 0, 0.159, 0], ["Si", "8b", 0.1658, 0.3366, 0.4875], ["N", "4a", 0, 0.2255, 0.5666], ["N", "8b", 0.1981, 0.3606, 0.126]], "relaxed_in": "r²SCAN", "starting_structure": "a calculated one from the Materials Project"}, "values": {"host_band_gap_eV": 6.51, "stable_charges": [0, -1], "further_charges_may_be_stable": true, "transition_levels": [{"charges": "0/-1", "above_valence_band_eV": 0.89, "below_conduction_band_eV": 5.61}]}, "ground_state": {"method": "r²SCAN", "program": "our DFT code", "energy_above_hull_meV_per_atom": 0, "magnetic_order": "none"}, "notes_on_the_results": {"notes": ["VASP then ran HSE06 on two of the defect's structures and on the perfect cell, with the atoms held. Those are the states that were stable in r²SCAN or might become so, and the hybrid hasn't tested any other charge. The valence-band top is the perfect cell's highest level, moved by r²SCAN's step from its k-point to the true top, and the gap of 6.5 eV is HSE06's by our DFT code.", "As the Fermi level rises through the gap, the defect's charge goes from 0 to −1. (0/−1) lies 0.89 eV above the valence-band top and 5.61 eV below the conduction-band bottom. No positive state was found to be stable in the gap (but no starting structure put a second hole into the first one's distortion).", "Counting from the valence-band top, the study from r²SCAN's energies, in the same gap, has (0/−1) at 1.32 eV. That study's energy at a charge of 0 isn't plain r²SCAN's, whose self-interaction tends to spread a carrier. The trapped hole's energy is taken from its orbital, as calculated in the same structure without that carrier.", "At a charge of −1, its 4 nearest N (at first 2.06 to 2.20 Å away) move about 0.1 Å outwards. At a charge of 0, with one unpaired electron and 73% of the atoms' spin on one N, its 4 nearest N (at first 2.06 to 2.20 Å away) move about 0.1 Å outwards.", "With self-interaction taken out, the study in r²SCAN traps a hole 1.32 eV from the valence-band top, at a charge of 0. Methods can differ by half an eV or more on such a carrier, even on one structure.", "The study in r²SCAN has these doubts, which the hybrid hasn't tested. With the Fermi level at the conduction-band bottom, Si on Li's site and a distant vacancy of Si together cost 2.2 eV less, so there this vacancy may turn into such a pair.", "HSE06 often makes so wide a gap too narrow, by a few tenths of an eV or, in the widest, by over 2 eV, so levels may lie further from one edge or both than is given, and one just inside the true gap may be missed."]}, "run_times": {"this_property": ["Our DFT code, r²SCAN single point (12 atoms, 96 k-points): 4 s on 4 vCPUs (Intel Xeon 6975P-C).", "Our DFT code, HSE06 single point with band energies (12 atoms, 48 k-points, bands at 6 k-points): 32 s on 16 vCPUs (AMD EPYC).", "Our DFT code, r²SCAN single point with band energies (12 atoms, 216 k-points, bands at 4 k-points): 13 s on 4 vCPUs (Intel Xeon).", "Our DFT code, r²SCAN DFPT Γ-point phonons, permittivity and Born charges with their ground state (12 atoms, 96 k-points, further k-points of its own for the field's response): 46 s on 4 vCPUs (Intel Xeon 6975P-C).", "pydefect, finite-size charge corrections, 12 runs: 2 to 3 s each on 4 vCPUs, summing to 28 s.", "Its runs, timed or not, include those on the perfect crystal, and the semilocal search for the defect's structures."]}}